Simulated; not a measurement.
{"formula": "MoRh5In4", "space_group": "P4/mmm", "property": "orbital make-up of the electronic states", "method": {"name": "r²SCAN, with Löwdin's projections of the states", "program": "our DFT code", "known_error": "In our tests on 61 crystals, our DFT code and VASP agreed within 0.05 eV on a centre and 1 point on a share nine times in ten, but another choice of orbitals often changes a share by 10 to 60% of itself, and typically moves a centre by 0.1 eV, or by 0.3 for an early metal's d and 0.7 for a metal's p."}, "notes": ["Our DFT code projects the states on free atoms' orbitals, made orthogonal by Löwdin's method, and our own script averages over energy, so counts and shares are approximate.", "A shell's centre is the mean energy of the middle 80% of its filled states, over all its element's atoms, and its marks are the means around their 10% and 90% points. Its count includes its share of the bonds, so a formally empty shell has one too.", "Energies are from the Fermi level, and states are counted down to −12 eV, or −17 for Mo 4d, In 5s and In 5p. A shell may have gaps between its marks, so its centre is a mean and needn't be a level. Weight in a distant band can pull a mark far out, and the centre too.", "Densities of states are of both spins, and are converged to about 5%, except beside narrow peaks and in dips. Those at the Fermi level are averaged over about 0.1 eV, so beside a steep edge they take in its tail.", "The rest of the states lies in shells that aren't named, such as most elements' outer s, or in no orbital, as between the atoms. Most metals' empty p shells aren't projected on, so their neighbours' counts and shares take in part of that weight.", "These states are calculated without spin–orbit coupling, which would split In 5p."], "structure": {"cell": {"a": 2.998, "c": 17.859}, "sites": [["Mo", "1a", 0, 0, 0], ["Rh", "1d", 0.5, 0.5, 0.5], ["Rh", "2h", 0.5, 0.5, 0.0964], ["Rh", "2h", 0.5, 0.5, 0.3003], ["In", "2g", 0, 0, 0.2], ["In", "2g", 0, 0, 0.4002]], "relaxed_in": "r²SCAN", "starting_structure": "a calculated one from the Alexandria database"}, "values": {"filled_shells": {"Mo 4d": {"electrons_per_atom": 5.0, "centre_eV": -2.69, "lower_mark_eV": -4.7, "upper_mark_eV": -0.4}, "Rh 4d": {"electrons_per_atom": 8.4, "centre_eV": -2.53, "lower_mark_eV": -4.5, "upper_mark_eV": -1.0}, "In 5s": {"electrons_per_atom": 0.9, "centre_eV": -6.92, "lower_mark_eV": -9.3, "upper_mark_eV": -3.5}, "In 5p": {"electrons_per_atom": 2.0, "centre_eV": -4.15, "lower_mark_eV": -7.9, "upper_mark_eV": -1.2}}, "states_at_the_fermi_level_per_eV_per_atom": 0.45, "mean_states_per_eV_per_atom_in_ranges_from_the_fermi_level": {"−1.5 to 0 eV": 0.88, "−0.3 to 0 eV": 0.49, "0 to 0.3 eV": 0.43, "0 to 1.5 eV": 0.54}, "shares_at_the_fermi_level_percent": {"Rh 4d": 51, "Mo 4d": 26, "In 5p": 14, "In 5s": 2, "the rest": 6}, "states_at_the_fermi_level_per_eV_per_atom_of_its_element": {"Mo 4d": 1.18, "Rh 4d": 0.46, "In 5s": 0.026, "In 5p": 0.16}}, "ground_state": {"method": "r²SCAN", "program": "our DFT code", "energy_above_hull_meV_per_atom": 66, "magnetic_order": "none"}, "notes_on_the_results": {"notes": ["Within 1.5 eV of the Fermi level the density of states, per eV and atom and averaged over about 0.1 eV, is highest (1.64) at the lower end of that range. Within 1.5 eV of the Fermi level it is lowest (0.42) at +0.15 eV."]}, "run_times": {"this_property": ["Our DFT code, r²SCAN single point with density of states (10 atoms, 432 k-points, 1,936-point k-mesh for the density of states): 37 s on 16 vCPUs (Intel Xeon)."]}}